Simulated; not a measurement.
{"formula": "CaMn3Ge2", "space_group": "P6_3/mmc", "property": "optical response and colour of a metal", "method": {"name": "r²SCAN", "program": "dft", "known_error": "In our tests on 21 metals, its reflectance near 633 nm missed the measured one by 4 percentage points in the median, but by 19 to 28 in copper, TiN and AuAl₂, and in an earlier test by 38 in VN."}, "notes": ["The spectrum is that of independent particles, without local fields or spin–orbit coupling. The free electrons' damping isn't calculated, but taken as 0.1 eV. The transitions between bands are smeared by 0.1 eV, and their lifetimes, which would smooth peaks and dips, are left out.", "A reflectance is a flat surface's at normal incidence, and the colour is that of its mirror reflection in daylight. They and ε are means over polarisations. The film is free-standing and has that mean ε, and the sunlight is AM1.5G. The sphere is far smaller than the wavelength, and a value for a range is a mean over photon energy. The dip is the lowest clear local minimum from 390 to 750 nm, and its place is only rough.", "These are the figures of the magnetic order that is given, and can change much with that order. The plasma energy and colour can be far off if the moments are false.", "The lowest plasmon is taken as the first energy at which ε₁ rises through zero with an ε₂ under 2, or under 5 if that zero is sharp. The strongest peak of energy loss can lie far higher. Over 8 eV ε₁ often grazes zero, so the plasmon can be many eV wide, and another zero could have counted. Its energy hasn't been tested against measurement.", "The remaining notes are on the crystal's structure and ground state.", "r²SCAN can give a metal moments that are too large, or that the real one lacks, and can choose the wrong order.", "r²SCAN's large moments on Mn made several metals' volumes over 5% too large in our tests."], "values": {"unscreened_plasma_energy_of_free_electrons_eV": 3.38, "least_unscreened_plasma_energy_over_polarisations_eV": 3.25, "polarisation_of_plasmon_and_onset": "none, as they are those of the mean ε", "lowest_plasmon_eV": 14.82, "interband_onset_eV": null, "reflectance_percent": {"450 nm": 37, "550 nm": 43, "633 nm": 39, "650 nm": 38}, "permittivity_at_633_nm": {"ε1": 6.2, "ε2": 12}, "dip_in_reflectance": {"wavelength_nm": 410, "reflectance_percent": 35}, "interband_ε2": {"0.5 eV": 30, "0.75 eV": 16, "1 eV": 16, "1.25 eV": 16, "1.5 eV": 14, "2 eV": 12, "3 eV": 9.5, "5 eV": 8.5}, "colour_CIELAB": {"L*": 71, "a*": -6, "b*": 4, "C*": 7}, "sunlight_absorbed_by_an_opaque_piece_percent": 54, "daylight_through_a_10_nm_film_percent": 32, "width_of_hyperbolic_range_eV": 0.0, "absorption_of_a_small_sphere_in_water_um2_per_um3": {"400 to 700 nm": 16, "700 to 1350 nm": 8.2}, "mean_interband_ε2_from_800_to_2500_nm": 18}, "structure": {"cell": {"a": 4.267, "c": 14.163}, "sites": [["Ca", "2b", 0, 0, 0.25], ["Mn", "2a", 0, 0, 0], ["Mn", "4f", "1/3", "2/3", 0.0744], ["Ge", "4f", "1/3", "2/3", 0.6145]], "relaxed_in": "r²SCAN", "starting_structure": "a calculated one from the Alexandria database"}, "ground_state": {"method": "r²SCAN", "program": "dft", "energy_above_hull_meV_per_atom": 62, "magnetic_order": "ferrimagnetic"}, "notes_on_the_results": {"notes": ["The free electrons' plasma energy is 3.38 eV (3.3 across c and 3.6 along c). The mean ε₁ first rises through zero at 0.89 eV, but with an ε₂ of 14 that is too damped to count as a plasmon. The lowest zero that is sharp, or has little loss, is the plasmon at 14.82 eV.", "Up to 8 eV, the mean ε₂ of the transitions between bands has local peaks of 15 at 2.3 eV and 12 at 3.7 eV. It is already over 1 at 0.3 eV, the lowest energy that is looked at, so no onset is given. A clear window, in which it stays under 1 just above the plasmon, is looked for only where the plasmon lies under 5 eV.", "At 633 nm, by axis, ε is 7.2 + 15i across c and 4.3 + 7.2i along c. Depending on the polarisation, it reflects 43% across c and 30% along c, a contrast of 13 points.", "The absorption of a small sphere of it in water has no strong, clear peak between 0.5 and 5 eV, but rises to 55 μm² per μm³ by 5 eV. The sphere's plasmon needs ε₁ near −3.5 and a small ε₂.", "From 4.64 eV to 5.17 eV, ε₁ is negative for one polarisation and positive for another, and that is the widest of several such stretches. But to count as hyperbolic it has to be larger in size than ε₂ in both, and no such range is 0.05 eV wide. Within that stretch it comes nearest at 4.78 eV, where ε is −0.89 + 9.1i across c and 0.88 + 9.3i along c."]}, "run_times": {"this_property": ["r²SCAN single point with independent-particle optics (12 atoms, 576 k-points, 194 bands, k·p interpolation between the k-points, spin-polarised): 70 s on 16 vCPUs (AMD EPYC)."]}}